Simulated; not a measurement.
{"formula": "Y4GePSe2", "space_group": "P2/m", "property": "electric field gradients and quadrupole couplings", "method": {"name": "r²SCAN", "program": "dft", "known_error": "In our tests on 74 crystals, 83 quadrupole couplings of various elements lay typically 10% from the measured ones, and within 25% four times in five, though small ones can be far off."}, "notes": ["The gradients are for atoms at rest. Vzz is the tensor's principal value of largest size. A coupling is the size of eQVzz/h, for the isotope's tabulated quadrupole moment Q (Stone, IAEA, INDC(NDS)-0833, 2021). A site's number counts its element's sites in the structure's order."], "caution": "Some of these results are doubtful; see the notes after them.", "values": {"sites": {"Y1": {"Vzz_1e21_V_per_m2": -1.69, "asymmetry": 0.27}, "Y2": {"Vzz_1e21_V_per_m2": 1.69, "asymmetry": 0.52}, "Ge": {"Vzz_1e21_V_per_m2": 0.61, "asymmetry": 0.55, "Vzz_axis": "at 70° to its shortest bond (to Y)", "isotope": "73Ge", "quadrupole_coupling_size_MHz": 2.9, "highest_NQR_line_MHz": 0.472}, "P": {"Vzz_1e21_V_per_m2": 0.65, "asymmetry": 0.75}, "Se1": {"Vzz_1e21_V_per_m2": -1.8, "asymmetry": 0.55}, "Se2": {"Vzz_1e21_V_per_m2": -1.66, "asymmetry": 0.18}}}, "structure": {"cell": {"a": 7.068, "b": 4.082, "c": 7.126, "beta": 109.32}, "sites": [["Y", "2m", 0.257, 0, 0.7687], ["Y", "2n", 0.2456, 0.5, 0.2342], ["Ge", "1a", 0, 0, 0], ["P", "1e", 0.5, 0.5, 0], ["Se", "1f", 0, 0.5, 0.5], ["Se", "1g", 0.5, 0, 0.5]], "relaxed_in": "r²SCAN", "starting_structure": "a calculated one from the Alexandria database"}, "ground_state": {"method": "r²SCAN", "program": "dft", "energy_above_hull_meV_per_atom": 0, "magnetic_order": "none"}, "notes_on_the_results": {"notes": ["At Ge, a coarser mesh of k-points changes the gradient by 9%.", "By Löwdin's projections, Ge's p orbital along the axis of Vzz holds 1.16 electrons, and the two across it 1.14 each on average. These counts move charge from anions to cations, so they compare only between sites with like neighbours, and to about 0.03 electron. In our tests an imbalance of under 0.2 electron followed the gradient poorly.", "At Y1, Y2, P, Se1 and Se2, a coarser mesh of k-points may change the gradient by up to a quarter, or by 0.04 × 10²¹ V/m² where it is small."]}, "run_times": {"this_property": ["r²SCAN single point with electric field gradients, 2 runs (8 atoms): 17 s (960 k-points) and 30 s (1,920 k-points) on 16 vCPUs (AMD EPYC).", "r²SCAN single point (8 atoms, 432 k-points): 19 s on 16 vCPUs (AMD EPYC).", "Together these used 18 vCPU-minutes."]}}